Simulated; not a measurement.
{"formula": "KYbW2O8", "space_group": "C2/c", "property": "relaxed structure and ground state", "method": {"name": "r²SCAN+D4", "program": "dft", "in_general": "The crystal is relaxed with density functional theory in a plane-wave PAW code, using r²SCAN+D4, with spin. That is r²SCAN, a meta-GGA functional, with the D4 correction for dispersion forces. DFT starts from a learned potential's guess (PET-MAD or PET-OMat) where that lies near the starting structure, and from the starting structure too where the guess goes far. A few collinear magnetic orders are tried wherever a moment survives, and the relaxation keeps the starting symmetry unless such an order lowers it. All this is at 0 K, for perfectly ordered crystals, without zero-point energy, spin–orbit coupling or a Hubbard U. D4 adds an attraction between pairs of atoms, whose strength goes by their elements, their numbers of neighbours and their estimated charges, and a term for triples. For many elements the pairs' strength can change abruptly with the number of neighbours, which put steps of up to 40 meV per atom in the energies of their measured crystals as we scaled the cells. Such steps turned up with Be, Na, Mg, K, Ca, Cr, Mn, Fe, Co, Ni, Rb, Sr, Tc, Ru, Pd, In, Sn, Cs, Ba, Eu, Re, Os, Tl and Pb, though seldom with some of them. Smaller ones, of up to about 7 meV per atom, also turned up with some of the other elements, most often Mo and W.", "caveats": ["r²SCAN binds trivalent Yb too weakly, by about 0.6 eV for each Yb atom beyond its usual error, and divalent YbCl₂ by 0.4, in our tests against measurement. It also puts Yb's filled 4f levels too high, which narrows the gap of a compound of divalent Yb or closes it."]}, "notes": ["r²SCAN binds trivalent Yb too weakly, by about 0.6 eV for each Yb atom beyond its usual error, and divalent YbCl₂ by 0.4, in our tests against measurement. It also puts Yb's filled 4f levels too high, which narrows the gap of a compound of divalent Yb or closes it.", "The dispersion term of r²SCAN+D4 can change abruptly with an atom's number of neighbours. As we scaled measured crystals' cells, this put steps of up to 12 meV per atom in the energies of some with K. We didn't check this crystal or its elements' references for such a step. One could make its cell and energy wrong."], "caution": "Some of these results are doubtful; see the notes after them.", "values": {"volume_Å3_per_atom": 12.8, "density_g_per_cm3": 7.65, "formation_energy_eV_per_atom": -2.704, "band_gap_eV": 1.02, "least_direct_gap_eV": 1.02, "magnetic_order": "antiferromagnetic", "net_spin_moment_μB_per_formula_unit": 0.0, "largest_atomic_spin_moment_μB": 0.96}, "structure": {"cell": {"a": 10.595, "b": 10.239, "c": 7.472, "beta": 130.74}, "sites": [["K", "4e", 0, 0.201, 0.25], ["Yb", "4e", 0, 0.7726, 0.25], ["W", "8f", 0.1981, 0.5, 0.7351], ["O", "8f", 0.0226, 0.3906, 0.968], ["O", "8f", 0.1241, 0.083, 0.6877], ["O", "8f", 0.192, 0.4239, 0.4447], ["O", "8f", 0.2219, 0.1587, 0.1234]], "relaxed_in": "r²SCAN+D4", "starting_structure": "a calculated one from the Materials Project", "before_relaxation": {"space_group": "C2/c", "cell": {"a": 11.215, "b": 10.847, "c": 7.488, "beta": 131.01}, "sites": [["K", "4e", 0, 0.2136, 0.25], ["Yb", "4e", 0, 0.7749, 0.25], ["W", "8f", 0.1947, 0.4967, 0.7015], ["O", "8f", 0.01, 0.3902, 0.961], ["O", "8f", 0.1493, 0.1068, 0.7021], ["O", "8f", 0.1848, 0.4412, 0.4371], ["O", "8f", 0.1944, 0.1422, 0.1247]]}}, "notes_on_the_results": {"notes": ["Relaxed KYbW₂O₈: space group C2/c, 24 atoms in the primitive cell, 12.80 Å³ per atom, 7.65 g/cm³", "Neighbours: K has 12 O at 2.76 to 3.35 Å [2 more O at 3.83 Å]. Yb has 8 O (6 at 2.22 to 2.29 and 2 at 2.70 Å). W has 6 O at 1.79 to 2.27 Å [WO₆ octahedron, uneven bonds, angles 73 to 104°]. O1 has 2 W at 1.96 and 2.10 Å, 1 Yb at 2.23 Å and 1 K at 2.99 Å. O2 has 1 W at 1.79 Å, 1 Yb at 2.22 Å and 2 K at 2.88 and 3.35 Å. O3 has 2 W at 1.79 and 2.27 Å (134° apart) and 2 K at 2.76 and 2.79 Å. O4 has 1 W at 1.82 Å, 2 Yb at 2.29 and 2.70 Å and 1 K at 3.08 Å. The shortest W–W distance is 3.27 Å, Yb–W 3.54 Å, K–W 3.63 Å and K–Yb 3.75 Å.", "DFT ends in this structure both from the starting structure and from a learned potential's guess.", "Formation energy: −2.704 eV per atom, from bcc K (space group Im-3m), fcc Yb (space group Fm-3m), bcc W (space group Im-3m) and O₂ molecules.", "Magnetism: antiferromagnetic, with no net moment. Spins are opposed in all of the Yb–Yb pairs at 4.05 Å. The spins form alternating (110) layers, 2.9 to 3.4 Å apart. The moments within atomic spheres, whose radii are about 0.4 of each atom's shortest bond and so grow with it, are Yb ±0.96 μB.", "This is the lowest state found from 11 collinear starts. On the structure relaxed from parallel spins, rougher runs with fewer k-points give the states these energies in meV per Yb, by the share of Yb–Yb pairs that are opposed: none at 4.05 Å and half at 5.97 Å, −7.6; half at 4.05 Å and none at 5.97 Å, −7.6; none at 4.05 Å and all at 5.97 Å, −7.6; this order (all at 4.05 Å and all at 5.97 Å), −7.4; parallel, 0. With the full k-points, and relaxed only where that promised a gain, this state lies 5.4 meV per Yb below parallel spins. Relaxing this order promised next to no gain, so its structure is the one to which the parallel start relaxed. The order that is lowest in the list has no final run to set against this one, so the pattern of the opposed spins is in doubt. The list leaves out further states, from −7.3 up.", "Band gap (r²SCAN+D4): 1.02 eV, direct, at a point near k = (0.19, 0.05, −0.18). The conduction bands are as low at the zone-boundary point k = (1, 0, −0.5), to within 0.01 eV. Here k is in the reciprocal axes of the conventional cell."], "on_the_method": {"caveats": ["Relaxing this order promised next to no gain, so its structure is the one to which the parallel start relaxed. The order that is lowest in the list has no final run to set against this one, so the pattern of the opposed spins is in doubt."]}}, "run_times": {"this_calculation": ["The learned potential PET-MAD, first guess at the structure, which DFT may not use (24 atoms): 14 s on 4 vCPUs (AMD EPYC).", "r²SCAN+D4 single point, 3 runs (24 atoms): from 13 s (45 k-points, light settings) to 6.6 min (3×3×3 k-mesh, spin-polarised) on 4 vCPUs (AMD EPYC), summing to 9.3 min.", "r²SCAN+D4 single point, 17 runs (spin-polarised): from 23 s to 9.1 min (both of those: 48 atoms, 24 k-points, light settings) on 16 vCPUs, summing to 49 min.", "r²SCAN+D4 relaxation, 5 runs (24 atoms, spin-polarised): from 50 s (3×3×3 k-mesh, 2 steps) to 5.9 min (60 k-points, 14 steps) on 16 vCPUs, summing to 17 min.", "r²SCAN+D4 single point, with its SCF unconverged (24 atoms, 128 k-points, spin-polarised): 2.2 min on 16 vCPUs (AMD EPYC).", "r²SCAN+D4 single point with band energies, 3 runs (24 atoms, 5×5×5 k-mesh, spin-polarised): from 4.2 min (bands at 31 k-points) to 5.8 min (bands at 77 k-points) on 16 vCPUs (Intel Xeon), summing to 15 min.", "Together these used 23 vCPU-hours."]}}